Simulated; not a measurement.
{"formula": "C28H16Cu2FeN12", "space_group": "P-1", "property": "point defect", "of": {"defect": "Cu vacancy"}, "method": {"name": "r²SCAN+rVV10 supercell at one k-point, searched from several starting structures in PBEsol, corrected for its size, and set against HSE06's band edges", "program": "VASP 6.6.1, with our DFT code for the band edges and the permittivity, and pydefect 0.10.1 for the correction"}, "notes": ["Charges from +3 to −1 were calculated, in a supercell of 118 atoms whose images lie 9.3 Å apart. There, at one mean-value k-point, away from Γ, VASP relaxed 16 defect structures with PBEsol, and then, with r²SCAN+rVV10, the best at each charge that the defect held. A relaxation stops, often at its first step in the second functional, once it is predicted to gain under 4 meV more in the first or 8 meV in the second, and that gain is counted. One that runs out of steps may have up to 50 meV left. The size correction (after Kumagai and Oba) uses a static permittivity of 3.6 to 4.7 by axis.", "Only the nearest neighbours are listed, so longer bonds may be left out.", "The remaining notes are on the crystal's structure and ground state.", "The gap in r²SCAN+rVV10 is typically 20 to 30% too narrow, by our tests."], "caution": "Some of these results are doubtful; see the notes after them.", "values": {"stable_charges": null, "transition_levels": null, "formation_energy_with_fermi_level_at_valence_band_top_eV": null, "formation_energy_with_fermi_level_in_mid_gap_eV": null}, "structure": {"cell": {"a": 6.69, "b": 7.605, "c": 13.37, "alpha": 75.41, "beta": 84.65, "gamma": 80.38}, "sites": [["Fe", "1a", 0, 0, 0], ["Cu", "2i", 0.4348, 0.398, 0.082], ["C", "2i", 0.0087, 0.8386, 0.2177], ["C", "2i", 0.0361, 0.6034, 0.7638], ["C", "2i", 0.0604, 0.2433, 0.6825], ["C", "2i", 0.0617, 0.7098, 0.6646], ["C", "2i", 0.0892, 0.6588, 0.3881], ["C", "2i", 0.1902, 0.5702, 0.8314], ["C", "2i", 0.2449, 0.7796, 0.6368], ["C", "2i", 0.2688, 0.242, 0.6592], ["C", "2i", 0.2742, 0.8943, 0.5364], ["C", "2i", 0.275, 0.2205, 0.0748], ["C", "2i", 0.3149, 0.651, 0.0364], ["C", "2i", 0.3172, 0.0879, 0.8375], ["C", "2i", 0.3939, 0.7401, 0.7091], ["C", "2i", 0.3969, 0.1599, 0.7389], ["N", "2i", 0.1166, 0.0879, 0.8591], ["N", "2i", 0.1721, 0.1294, 0.0511], ["N", "2i", 0.1988, 0.7872, 0.0223], ["N", "2i", 0.2175, 0.5731, 0.4399], ["N", "2i", 0.2918, 0.9892, 0.4547], ["N", "2i", 0.3662, 0.6381, 0.8052], ["H", "2i", 0.0557, 0.259, 0.3902], ["H", "2i", 0.1034, 0.4526, 0.2094], ["H", "2i", 0.1686, 0.8395, 0.1974], ["H", "2i", 0.1736, 0.4882, 0.9099], ["H", "2i", 0.3256, 0.3065, 0.5825], ["H", "2i", 0.4137, 0.0283, 0.9017], ["H", "2i", 0.4405, 0.8478, 0.2754], ["H", "2i", 0.4641, 0.2055, 0.3108]], "relaxed_in": "r²SCAN+rVV10", "starting_structure": "a measured one from the Crystallography Open Database"}, "ground_state": {"method": "r²SCAN+rVV10", "program": "our DFT code", "energy_above_hull_meV_per_atom": 283, "magnetic_order": "none"}, "notes_on_the_results": {"notes": ["The band edges are HSE06's, by our DFT code, 2.7 eV apart. Aligned by the mean electrostatic potential, HSE06's valence-band top lies 0.83 eV below r²SCAN+rVV10's, and its conduction-band bottom 0.39 eV above r²SCAN+rVV10's, whose gap is 1.50 eV with the supercell's settings. Unless it is said below, a deep level stays put while those edges move, so its depth changes by that edge's shift.", "The defect's levels aren't settled, since at a charge of +3 a run didn't finish or didn't settle.", "The study goes on without counting those runs of the defect, so none of the numbers below is settled. That leaves no calculated state at a charge of +3, though one there may be stable. It may lie far lower, so any formation energy below may be far too high, and any charge beyond those that were calculated is a guess. As the Fermi level rises through the gap, the defect's charge goes from 0 to −1. (0/−1) isn't settled: at a charge of 0, no state was found that holds its hole, but with a calculated band mass of 4.4 free-electron masses that would be bound too tightly for a hydrogen-like model. It isn't known whether the defect can turn positive.", "At a charge of −1, one H atom nearby moves 1.6 Å away from the site, and then has 1 C at 1.08 Å, while 3 other H atoms move 1.1 to 1.3 Å.", "Formation energy, not settled: 1.98 eV with the Fermi level in mid-gap (3.09 eV or less at the valence-band top and 0.62 eV at the conduction-band bottom), with a chemical potential, counted from the element at 0 K, of 0.00 eV for Cu, in equilibrium with elemental C, elemental Cu and solid C₃H₆N₆. By these energies the crystal can't form from H₂ and N₂ at 1000 K and 1 bar (−0.71 eV for H and −1.03 eV for N), so, of the growths that its competing phases allow, the one that needs the least of those gases is taken, whether or not it is the best. These energies put the crystal 283 meV per atom above its competing phases of other formulas, so it is taken as level with them, which narrows the chemical potentials' range or fixes them.", "At a charge of +3 at least one starting structure didn't settle, or rearranged the whole cell, and is left out.", "These further numbers aren't settled. With a calculated band mass of 4.4 free-electron masses, a hydrogen-like model would bind the hole at a charge of 0 by roughly 3.6 eV, though it doesn't hold for so tight an orbit.", "The remaining notes are on the crystal's structure and ground state.", "Its volume ends 6% smaller than in the measured structure from which it began. The calculation leaves out thermal and zero-point expansion."], "on_the_method": {"known_error": "This sort of defect wasn't checked systematically, but donors' levels deeper than 0.1 eV were 0.4 eV from measured ones on average, and anion vacancies' 0.6 eV; formation energies were 0.5 eV off for Schottky and Frenkel pairs, nearly all in halides, and a like calculation of neutral oxygen vacancies was 0.8 eV off."}}, "run_times": {"this_property": ["Our DFT code, r²SCAN single point, 2 runs (59 atoms): 10 s (18 k-points) and 24 s (80 k-points) on 16 vCPUs (AMD EPYC).", "Our DFT code, r²SCAN single point with band energies, 4 runs (59 atoms): from 16 s (18 k-points, bands at 15 k-points) to 33 s (18 k-points, bands at 88 k-points) on 16 vCPUs (AMD EPYC), summing to 95 s.", "Our DFT code, HSE06 single point with band energies (59 atoms, 18 k-points, bands at 6 k-points): 7.2 min on 32 vCPUs (AMD EPYC).", "Our DFT code, r²SCAN DFPT Γ-point phonons, permittivity and Born charges with their ground state (59 atoms, 40 k-points, further k-points of its own for the field's response): 7.5 min on 16 vCPUs (Intel Xeon).", "pydefect, finite-size charge corrections, 16 runs: 2 to 4 s each on 4 vCPUs (AMD EPYC), summing to 48 s.", "Its runs, timed or not, include those on the perfect crystal, and any on an element, but not those behind its hull of competing phases."]}}